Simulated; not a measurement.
{"formula": "CaY2Ir9", "space_group": "R-3m", "property": "electric field gradients and quadrupole couplings", "method": {"name": "r²SCAN", "program": "dft", "known_error": "These runs use's own PAW data, which differ from the ground state's."}, "notes": ["The gradients are for atoms at rest. Vzz is the tensor's principal value of largest size. A coupling is the size of eQVzz/h, for the isotope's tabulated quadrupole moment Q (Stone, IAEA, INDC(NDS)-0833, 2021). A site's number counts its element's sites in the structure's order.", "Spin–orbit coupling is left out, which can move the gradients at and beside Ir. In our tests it moved some heavy elements' by next to nothing, and Bi's in Bi₂Se₃ by over half."], "caution": "Some of these results are doubtful; see the notes after them.", "values": {"sites": {"Ca": {"Vzz_1e21_V_per_m2": 3.28, "asymmetry": 0.0, "isotope": "43Ca", "quadrupole_coupling_size_MHz": 3.23, "highest_NQR_line_MHz": 0.693}, "Y": {"Vzz_1e21_V_per_m2": 3.36, "asymmetry": 0.0}, "Ir1": {"Vzz_1e21_V_per_m2": -19.0, "asymmetry": 0.0, "Vzz_axis": "along c", "isotope": "191Ir", "quadrupole_coupling_size_MHz": 375, "highest_NQR_line_MHz": 187}, "Ir2": {"Vzz_1e21_V_per_m2": -16.3, "asymmetry": 0.0, "Vzz_axis": "along c", "isotope": "191Ir", "quadrupole_coupling_size_MHz": 322, "highest_NQR_line_MHz": 161}, "Ir3": {"Vzz_1e21_V_per_m2": -16.7, "asymmetry": 0.28, "Vzz_axis": "at 34° to its shortest bond (to Ir)", "isotope": "191Ir", "quadrupole_coupling_size_MHz": 330, "highest_NQR_line_MHz": 167}}}, "structure": {"cell": {"a": 5.291, "c": 26.091}, "sites": [["Ca", "3a", 0, 0, 0], ["Y", "6c", 0, 0, 0.1381], ["Ir", "3b", 0, 0, 0.5], ["Ir", "6c", 0, 0, 0.3324], ["Ir", "18h", 0.1656, 0.8344, 0.4151]], "relaxed_in": "r²SCAN", "starting_structure": "a calculated one from the Alexandria database"}, "ground_state": {"method": "r²SCAN", "program": "dft", "energy_above_hull_meV_per_atom": 34, "magnetic_order": "none"}, "notes_on_the_results": {"notes": ["By Löwdin's projections in the DFT code, Ir1's d orbitals hold 7.97 electrons, and dxy + dx²−y² − (dxz + dyz)/2 − dz² is +0.25, with z along the axis of Vzz; Ir2's d orbitals hold 7.98 electrons, and dxy + dx²−y² − (dxz + dyz)/2 − dz² is +0.36, with z along the axis of Vzz; Ir3's d orbitals hold 7.93 electrons, and dxy + dx²−y² − (dxz + dyz)/2 − dz² is +0.24, with z along the axis of Vzz. These counts move charge from anions to cations, so they compare only between sites with like neighbours, and to about 0.03 electron. A positive imbalance makes Vzz more positive, but uneven p orbitals, which aren't counted, often outweigh it.", "The gradient at Ir1, Ir2 and Ir3 is less sure than the known error says.", "At Ca and Y, a coarser mesh of k-points may change the gradient by up to a quarter, or by 0.04 × 10²¹ V/m² where it is small."]}, "run_times": {"this_property": ["r²SCAN single point with electric field gradients (12 atoms, 864 k-points): 43 s on 4 vCPUs (Intel Xeon).", "r²SCAN single point with electric field gradients on a coarser k-mesh as a check (12 atoms, 500 k-points): 49 s on 4 vCPUs (Intel Xeon).", "r²SCAN single point (12 atoms, 500 k-points): 43 s on 4 vCPUs (Intel Xeon).", "Together these used 9.0 vCPU-minutes."]}}